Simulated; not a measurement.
{"material": "amorphous Ta₀.₇Hf₀.₃O₂.₃₅ on monolayer MoS₂", "family": "amorphous insulators on monolayer channels", "design": {"channel": "MoS2", "host": "Ta", "guest": "Hf", "share": 0.3, "nitrogen": 0}, "what": "one periodic stack of amorphous Ta₀.₇Hf₀.₃O₂.₃₅ and monolayer MoS₂, with two interfaces", "formula": "Hf10Mo12Ta24H8O84S24", "method": "A stack is periodic, with one perfect trigonal prismatic sheet of 12 formula units between the two faces of a film of the insulator. The film was melted and quenched alone by the learned potential PET-MAD, with every mass set to 25 u, and four hydrogens on each face, which extra anions balance (two H₂O in an oxide). Restraints kept it within 21 Å, the anions apart, and each hydrogen on an anion near its face. That potential, with D3's dispersion, laid the sheet on the film and set the stack's height. Then r²SCAN+rVV10 relaxed its atoms for up to about eight steps at Γ, and r²SCAN at one other k-point lined up the sheet and the film's middle by the potentials at their atoms. The insulator's edges are medians over 6 cells of the glass alone, which PET-MAD quenched and r²SCAN relaxed. They are from PBE0 with 1/ε∞ of exact exchange, in one snapshot of PET-MAD's zero-point and 300 K vibrations. The sheet is cut from the 2H crystal, as r²SCAN+rVV10 relaxes that. Its edges are the free sheet's in HSE06, each moved as spin–orbit coupling moves r²SCAN's. The code is our DFT code, but for the crystal, the spin–orbit shifts and the glass's ε∞, which are VASP's.", "check_against_measurements": {"summary": "This method failed its check, against 20 barriers for holes by photoemission on MoS₂ and WS₂ of one or more layers. A change of insulator was 1.31 eV off (root mean square), where 0.5 was allowed and predicting no change gives 1.28. The values were 1.0 eV off, and the worst, one each of TiO₂ and ZnO, 2.5 eV. Three changes of channel on silica were 0.95 eV off, against 0.57. Six conduction edges by internal photoemission were from 0.4 eV too low to 1.4 eV too high. These figures are from before hydrogen was tethered to the anions in the melt. The channel's gap, which the barrier for electrons subtracts, is unchecked, as are the density, the permittivity and the bonds.", "properties": {}}, "caveats": ["The barriers rest on the dipoles of the film's faces, which the potential and the assumed amount of hydrogen set, and the standard errors leave that out. The potential feels no long-range field, and nothing keeps a film unpolarised. So a stack's barriers are for the film's middle, between faces whose own can differ by 2 eV. An insulator that is grown on a sheet may meet it quite differently, and its screening of the sheet's gap isn't included.", "A stack has a gap if r²SCAN gives it over 0.3 eV at its one k-point. The others are averaged in, and the mean is unsound if they are the majority.", "By our own rule, a cell is partly crystallised if its cations' strongest Bragg peak is over half a perfect crystal's. Glassy ones have 0.15 to 0.4 of it, and some lie between.", "The hybrid's gaps of these glasses can miss those of real films by about 2 eV either way. Silica's is 9.9 eV against a measured 8.9 (Afanas'ev and Stesmans, 2000).", "The quick quench leaves defects in some films, such as molecules of water, or silicon with under four anions."], "this_stack": {"electron_barrier_ev": 1.386, "hole_barrier_ev": 2.274, "r2scan_gap_at_one_k_point_ev": 2.143}, "mean_of_all_stacks": {"electron_barrier_ev": 1.596, "hole_barrier_ev": 2.063, "percent_with_a_gap": 100.0}, "partly_crystallised": false, "strongest_bragg_peak_of_the_cations": 0.305, "closest_pair_across_without_hydrogen": {"atoms": "S–O", "angstrom": 2.81}, "hydrogens_on_no_anion": 0, "quench_ps": 14.1, "structure_from_learned_potential": {"lattice_angstrom": [[11.0, 0.0, 0.0], [-5.5, 9.526, 0.0], [0.0, 0.0, 27.649]], "sites_fractional": [["Mo", 0.167, 0.6664, 0.0497], ["S", 0.8332, 0.3334, 0.9937], ["S", 0.8341, 0.3342, 0.1061], ["Mo", 0.3341, 0.0001, 0.0496], ["S", 0.0002, 0.6659, 0.9934], ["S", 0.0007, 0.6677, 0.1058], ["Mo", 0.1667, 0.1676, 0.0488], ["S", 0.8328, 0.8334, 0.9933], ["S", 0.8339, 0.8341, 0.1057], ["Mo", 0.3336, 0.5006, 0.0495], ["S", 0.9987, 0.167, 0.9931], ["S", 0.0005, 0.167, 0.1055], ["Mo", 0.5004, 0.8332, 0.0498], ["S", 0.1668, 0.5003, 0.9935], ["S", 0.1671, 0.5004, 0.1059], ["Mo", 0.5008, 0.3338, 0.0497], ["S", 0.1675, 0.9996, 0.9929], ["S", 0.1669, 0.0021, 0.1044], ["Mo", 0.6667, 0.6666, 0.0497], ["S", 0.3353, 0.3351, 0.9932], ["S", 0.3332, 0.3335, 0.1054], ["Mo", 0.8333, 0.0002, 0.0496], ["S", 0.5006, 0.6672, 0.9935], ["S", 0.5002, 0.6667, 0.106], ["Mo", 0.6671, 0.1668, 0.0501], ["S", 0.3339, 0.8329, 0.9935], ["S", 0.3334, 0.8334, 0.106], ["Mo", 0.8335, 0.5001, 0.0498], ["S", 0.501, 0.167, 0.9939], ["S", 0.5, 0.1671, 0.1062], ["Mo", 0.9999, 0.8332, 0.0491], ["S", 0.6674, 0.5003, 0.9936], ["S", 0.6669, 0.5006, 0.106], ["Mo", 0.0003, 0.3336, 0.0496], ["S", 0.6667, 0.0003, 0.9937], ["S", 0.6671, 1.0, 0.1061], ["O", 0.4157, 0.8049, 0.7441], ["O", 0.8838, 0.5229, 0.5105], ["O", 0.0292, 0.0807, 0.7869], ["O", 0.4313, 0.9786, 0.3606], ["O", 0.1669, 0.9469, 0.2043], ["Ta", 0.981, 0.9902, 0.5936], ["Ta", 0.3887, 0.8097, 0.3274], ["Hf", 0.9843, 0.4274, 0.4847], ["O", 0.6756, 0.9155, 0.3745], ["O", 0.2049, 0.9441, 0.8276], ["O", 0.1531, 0.9604, 0.3589], ["Ta", 0.7116, 0.6585, 0.7886], ["O", 0.7132, 0.2372, 0.2755], ["O", 0.1213, 0.3251, 0.5171], ["O", 0.4374, 0.9048, 0.8309], ["Ta", 0.5472, 0.8612, 0.7921], ["O", 0.2047, 0.2284, 0.3901], ["O", 0.8126, 0.8297, 0.735], ["Hf", 0.2709, 0.8495, 0.7829], ["O", 0.4085, 0.2955, 0.475], ["O", 0.8408, 0.7935, 0.8352], ["O", 0.4167, 0.1928, 0.5665], ["O", 0.8755, 0.0325, 0.5426], ["Ta", 0.7261, 0.3822, 0.3823], ["O", 0.4986, 0.6163, 0.5358], ["O", 0.9031, 0.1477, 0.7048], ["O", 0.8553, 0.616, 0.7729], ["O", 0.9179, 0.327, 0.7708], ["O", 0.1291, 0.6506, 0.8011], ["O", 0.6084, 0.5913, 0.7285], ["O", 0.8047, 0.9777, 0.2569], ["O", 0.929, 0.1528, 0.3506], ["O", 0.5797, 0.1246, 0.5039], ["O", 0.7562, 0.3268, 0.6998], ["Ta", 0.7312, 0.1086, 0.5181], ["Ta", 0.4409, 0.6163, 0.5963], ["O", 0.794, 0.5002, 0.3282], ["O", 0.1325, 0.1017, 0.2908], ["O", 0.422, 0.2412, 0.6598], ["Ta", 0.1641, 0.8593, 0.4118], ["Ta", 0.8682, 0.7058, 0.3252], ["Hf", 0.8845, 0.915, 0.4865], ["O", 0.1275, 0.4266, 0.4333], ["Ta", 0.7626, 0.1824, 0.7359], ["O", 0.1688, 0.1068, 0.5015], ["O", 0.9392, 0.8485, 0.5498], ["O", 0.5777, 0.9641, 0.2982], ["O", 0.7204, 0.0201, 0.7791], ["O", 0.6904, 0.6857, 0.3041], ["O", 0.6314, 0.0396, 0.6864], ["O", 0.0006, 0.4446, 0.6249], ["O", 0.3871, 0.6574, 0.3633], ["O", 0.8949, 0.4609, 0.4212], ["O", 0.5364, 0.1982, 0.88], ["O", 0.3881, 0.2484, 0.8], ["O", 0.2583, 0.8033, 0.2849], ["O", 0.5437, 0.2706, 0.3534], ["O", 0.315, 0.0042, 0.4449], ["O", 0.498, 0.7321, 0.2826], ["Hf", 0.1928, 0.11, 0.826], ["Ta", 0.0634, 0.0884, 0.3521], ["O", 0.0451, 0.1914, 0.6095], ["O", 0.2274, 0.7435, 0.3813], ["O", 0.8837, 0.2877, 0.5474], ["O", 0.8503, 0.2241, 0.4608], ["O", 0.1564, 0.0059, 0.6129], ["Ta", 0.6136, 0.3107, 0.8246], ["O", 0.3904, 0.7548, 0.4805], ["O", 0.1358, 0.553, 0.5422], ["Ta", 0.3364, 0.1056, 0.5053], ["O", 0.4036, 0.096, 0.273], ["O", 0.6145, 0.1945, 0.7763], ["Ta", 0.9542, 0.5171, 0.7789], ["Ta", 0.8709, 0.4743, 0.6576], ["O", 0.9973, 0.554, 0.7125], ["Ta", 0.5451, 0.3567, 0.6003], ["Hf", 0.5538, 0.5157, 0.4812], ["O", 0.2676, 0.9146, 0.5349], ["O", 0.7211, 0.2001, 0.3788], ["O", 0.2665, 0.4624, 0.6066], ["O", 0.7455, 0.7069, 0.4736], ["Ta", 0.2836, 0.0549, 0.6656], ["Ta", 0.8037, 0.0893, 0.406], ["O", 0.0247, 0.8474, 0.459], ["O", 0.5763, 0.7184, 0.8129], ["O", 0.7088, 0.3598, 0.6131], ["O", 0.6063, 0.4815, 0.8208], ["Ta", 0.2622, 0.7444, 0.525], ["O", 0.8851, 0.8928, 0.3403], ["Ta", 0.0715, 0.3538, 0.5804], ["O", 0.384, 0.7597, 0.5853], ["O", 0.5652, 0.7686, 0.645], ["Hf", 0.2857, 0.6201, 0.4245], ["O", 0.5497, 0.5329, 0.6268], ["Ta", 0.6978, 0.866, 0.3091], ["O", 0.9567, 0.0506, 0.4278], ["Ta", 0.5474, 0.1289, 0.3145], ["O", 0.1745, 0.1719, 0.8886], ["O", 0.6002, 0.4511, 0.5418], ["O", 0.1284, 0.073, 0.6982], ["O", 0.8058, 0.4131, 0.8323], ["O", 0.7177, 0.9683, 0.4695], ["O", 0.2708, 0.9564, 0.7252], ["O", 0.6462, 0.0245, 0.5835], ["Hf", 0.2202, 0.2989, 0.4575], ["Ta", 0.9573, 0.0216, 0.7248], ["Hf", 0.8818, 0.6306, 0.457], ["O", 0.8674, 0.9077, 0.6482], ["O", 0.9556, 0.7088, 0.385], ["O", 0.3827, 0.9674, 0.6377], ["Hf", 0.7103, 0.7012, 0.6717], ["O", 0.6731, 0.4802, 0.428], ["Ta", 0.5324, 0.932, 0.634], ["O", 0.8342, 0.6252, 0.6532], ["O", 0.3833, 0.5038, 0.4492], ["O", 0.1323, 0.681, 0.4652], ["Hf", 0.1961, 0.9554, 0.2735], ["O", 0.9945, 0.7722, 0.2771], ["H", 0.0739, 0.8872, 0.192], ["H", 0.8064, 0.065, 0.2509], ["H", 0.7699, 0.3377, 0.2746], ["H", 0.4723, 0.6359, 0.289], ["H", 0.8187, 0.8531, 0.8539], ["H", 0.4072, 0.3387, 0.7879], ["H", 0.2139, 0.2078, 0.9198], ["H", 0.4999, 0.0979, 0.8806]]}, "structure_after_r2scan": {"lattice_angstrom": [[11.0, 0.0, 0.0], [-5.5, 9.526, 0.0], [0.0, 0.0, 27.649]], "sites_fractional": [["Mo", 0.1291, 0.6787, 0.0334], ["S", 0.7943, 0.3445, 0.9764], ["S", 0.7956, 0.3454, 0.0898], ["Mo", 0.2946, 0.0112, 0.0347], ["S", 0.9622, 0.6785, 0.977], ["S", 0.9619, 0.6782, 0.0897], ["Mo", 0.1279, 0.1777, 0.0341], ["S", 0.7953, 0.845, 0.9767], ["S", 0.7948, 0.8452, 0.0896], ["Mo", 0.2953, 0.5125, 0.0338], ["S", 0.9625, 0.1784, 0.977], ["S", 0.9606, 0.1782, 0.0899], ["Mo", 0.4621, 0.8454, 0.0332], ["S", 0.129, 0.5121, 0.977], ["S", 0.128, 0.5117, 0.0899], ["Mo", 0.4624, 0.3455, 0.0346], ["S", 0.1292, 0.0117, 0.9775], ["S", 0.127, 0.0107, 0.0907], ["Mo", 0.6285, 0.6782, 0.0332], ["S", 0.2958, 0.3449, 0.9784], ["S", 0.2947, 0.3456, 0.0906], ["Mo", 0.7949, 0.0117, 0.0331], ["S", 0.4616, 0.6784, 0.9769], ["S", 0.4626, 0.6792, 0.0898], ["Mo", 0.6285, 0.1786, 0.0336], ["S", 0.2955, 0.8466, 0.9771], ["S", 0.2957, 0.844, 0.0904], ["Mo", 0.7951, 0.5114, 0.0332], ["S", 0.4598, 0.1783, 0.979], ["S", 0.4625, 0.1783, 0.091], ["Mo", 0.9616, 0.845, 0.0335], ["S", 0.6275, 0.5102, 0.9769], ["S", 0.6302, 0.5132, 0.0902], ["Mo", 0.9616, 0.3451, 0.0332], ["S", 0.6281, 0.0125, 0.9765], ["S", 0.6288, 0.0117, 0.0897], ["O", 0.4147, 0.8115, 0.7503], ["O", 0.8936, 0.5205, 0.5162], ["O", 0.0226, 0.0467, 0.7913], ["O", 0.4559, 0.977, 0.3681], ["O", 0.199, 0.9483, 0.206], ["Ta", 0.9877, 0.9824, 0.5999], ["Ta", 0.4085, 0.8082, 0.3344], ["Hf", 0.9926, 0.4226, 0.4905], ["O", 0.6988, 0.9163, 0.3807], ["O", 0.2377, 0.9743, 0.8325], ["O", 0.1716, 0.9596, 0.3641], ["Ta", 0.7005, 0.6451, 0.7964], ["O", 0.73, 0.2417, 0.2819], ["O", 0.1274, 0.3177, 0.5222], ["O", 0.4332, 0.8901, 0.8397], ["Ta", 0.542, 0.8503, 0.7988], ["O", 0.2243, 0.2308, 0.3927], ["O", 0.8082, 0.8143, 0.7413], ["Hf", 0.2725, 0.8491, 0.7907], ["O", 0.4146, 0.2877, 0.4803], ["O", 0.8156, 0.7928, 0.8402], ["O", 0.4248, 0.1844, 0.5728], ["O", 0.8799, 0.0233, 0.5492], ["Ta", 0.7415, 0.3819, 0.3871], ["O", 0.5128, 0.6147, 0.5409], ["O", 0.9111, 0.1389, 0.7131], ["O", 0.8462, 0.5996, 0.7807], ["O", 0.9202, 0.3206, 0.7774], ["O", 0.1255, 0.6538, 0.8095], ["O", 0.6072, 0.5665, 0.7353], ["O", 0.8253, 0.9725, 0.2613], ["O", 0.947, 0.1466, 0.3552], ["O", 0.5873, 0.1167, 0.51], ["O", 0.763, 0.312, 0.7029], ["Ta", 0.7402, 0.1025, 0.5237], ["Ta", 0.4505, 0.6098, 0.601], ["O", 0.81, 0.4995, 0.3331], ["O", 0.153, 0.0988, 0.2932], ["O", 0.4313, 0.2374, 0.6663], ["Ta", 0.1776, 0.855, 0.4171], ["Ta", 0.8881, 0.7056, 0.3298], ["Hf", 0.8978, 0.9138, 0.4921], ["O", 0.1347, 0.4203, 0.4385], ["Ta", 0.7671, 0.1727, 0.7429], ["O", 0.1758, 0.0992, 0.5085], ["O", 0.9487, 0.8433, 0.5554], ["O", 0.6, 0.9645, 0.3043], ["O", 0.7177, 0.0072, 0.7858], ["O", 0.7115, 0.6876, 0.3102], ["O", 0.6408, 0.0297, 0.692], ["O", 0.0127, 0.4408, 0.6312], ["O", 0.4041, 0.6544, 0.3708], ["O", 0.9077, 0.4603, 0.427], ["O", 0.5267, 0.1848, 0.8805], ["O", 0.4184, 0.2627, 0.7873], ["O", 0.2821, 0.804, 0.2904], ["O", 0.5583, 0.2658, 0.3602], ["O", 0.326, 0.0013, 0.4503], ["O", 0.5185, 0.731, 0.2911], ["Hf", 0.2191, 0.13, 0.8144], ["Ta", 0.0874, 0.0878, 0.3546], ["O", 0.0517, 0.1837, 0.6146], ["O", 0.2443, 0.742, 0.3868], ["O", 0.8913, 0.281, 0.5537], ["O", 0.8566, 0.2215, 0.4669], ["O", 0.1638, 0.9994, 0.6197], ["Ta", 0.6172, 0.308, 0.8296], ["O", 0.4003, 0.7494, 0.4866], ["O", 0.1435, 0.5465, 0.5472], ["Ta", 0.3453, 0.1006, 0.5111], ["O", 0.4219, 0.0932, 0.2799], ["O", 0.624, 0.1919, 0.7815], ["Ta", 0.9535, 0.511, 0.7869], ["Ta", 0.8789, 0.4658, 0.6634], ["O", 0.997, 0.5451, 0.7202], ["Ta", 0.5539, 0.3502, 0.6055], ["Hf", 0.5626, 0.5103, 0.4859], ["O", 0.2771, 0.909, 0.5403], ["O", 0.7427, 0.2017, 0.383], ["O", 0.2765, 0.4538, 0.6097], ["O", 0.7564, 0.7039, 0.479], ["Ta", 0.2928, 0.051, 0.6717], ["Ta", 0.8249, 0.0924, 0.4115], ["O", 0.0353, 0.8465, 0.4632], ["O", 0.5475, 0.6889, 0.8113], ["O", 0.7185, 0.3549, 0.6176], ["O", 0.6139, 0.481, 0.8355], ["Ta", 0.2714, 0.7388, 0.5307], ["O", 0.9077, 0.8934, 0.3462], ["Ta", 0.0797, 0.3474, 0.5856], ["O", 0.3913, 0.7521, 0.5909], ["O", 0.5719, 0.7593, 0.651], ["Hf", 0.2966, 0.6135, 0.4306], ["O", 0.5565, 0.5243, 0.6321], ["Ta", 0.7199, 0.869, 0.315], ["O", 0.9835, 0.0689, 0.4375], ["Ta", 0.5665, 0.127, 0.321], ["O", 0.2135, 0.2207, 0.8717], ["O", 0.6043, 0.4425, 0.5467], ["O", 0.1389, 0.0766, 0.7041], ["O", 0.8085, 0.4027, 0.8401], ["O", 0.7334, 0.9669, 0.4739], ["O", 0.2695, 0.9555, 0.7328], ["O", 0.6525, 0.0172, 0.5891], ["Hf", 0.2224, 0.2866, 0.4621], ["Ta", 0.9588, 0.0054, 0.727], ["Hf", 0.8941, 0.6291, 0.4625], ["O", 0.8766, 0.8979, 0.6555], ["O", 0.973, 0.7063, 0.3899], ["O", 0.3898, 0.9593, 0.6459], ["Hf", 0.711, 0.6862, 0.6796], ["O", 0.6848, 0.4775, 0.4329], ["Ta", 0.5399, 0.9236, 0.6398], ["O", 0.8373, 0.6144, 0.6607], ["O", 0.3887, 0.495, 0.4556], ["O", 0.1423, 0.6789, 0.4702], ["Hf", 0.2159, 0.951, 0.2755], ["O", 0.015, 0.7711, 0.2817], ["H", 0.1122, 0.8982, 0.1885], ["H", 0.8413, 0.0654, 0.2541], ["H", 0.7813, 0.3424, 0.2791], ["H", 0.4948, 0.6355, 0.2981], ["H", 0.8685, 0.8942, 0.838], ["H", 0.4429, 0.3328, 0.7621], ["H", 0.2439, 0.2563, 0.904], ["H", 0.4777, 0.0831, 0.8787]]}, "definitions": "The barrier for holes is the channel's valence edge less the insulator's, and that for electrons is the insulator's conduction edge less the channel's. By our own rule, the glass's valence edge passes over one filled level for every 20 anions, which in oxides usually puts it 0.2 to 0.7 eV under the highest, and with nitrogen can put it further. Its conduction edge passes over up to as many empty levels that are spread over fewer than ten atoms.", "run_times": ["r²SCAN and HSE06 on the channel in our DFT code, 2 runs (3 to 12 atoms): 8 to 30 s each on 16 vCPUs (AMD EPYC, Intel Xeon).", "melt, quench and vibrations of the glass with PET-MAD, 6 runs (97 atoms): 1,628 to 2,008 s each on 4 vCPUs (AMD EPYC).", "r²SCAN relaxation of the glass in our DFT code, 6 runs (97 atoms): 129 to 604 s each on 16 vCPUs (AMD EPYC, Intel Xeon).", "levels of the glass in our DFT code, once with HSE06 and twice with dielectric-dependent PBE0, 6 runs (97 atoms): 219 to 440 s each on 16 vCPUs (AMD EPYC, Intel Xeon).", "melt and quench of the film with PET-MAD, 16 runs (126 atoms): 765 to 1,824 s each on 4 vCPUs (AMD EPYC, Intel Xeon).", "relaxation of the sheet on the film with PET-MAD and D3, 16 runs (162 atoms): 427 to 564 s each on 4 vCPUs (AMD EPYC).", "r²SCAN+rVV10 relaxation of the stack in our DFT code, 16 runs (162 atoms): 81 to 314 s each on 16 vCPUs (AMD EPYC, Intel Xeon)."]}